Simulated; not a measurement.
{"what": "One He atom of 25 eV hits bare Si(100), with buckled dimers (p(2×2)), after adding 13.5 F per nm², along the normal, as an ion from a plasma would", "aimed_at": "a point 0.1 Å from the highest Si atom", "series": "Other records change one of the energy, the projectile, the angle, the aim and the surface.", "method": "Born–Oppenheimer dynamics on r²SCAN forces from plane-wave PAW DFT in VASP, at a cutoff of 400 eV, with the PAW files Si_GW, H_GW, F_GW_new and He_GW, the Γ point, Gaussian smearing of 0.08 eV and no dipole correction. Our script moved the atoms by velocity Verlet, with a varying time step. The slab was relaxed in r²SCAN, to forces of 0.04 eV/Å, and starts at rest, with no thermal or zero-point motion. The He arrives as a neutral atom with 25 eV far from the surface, and stands for an ion that has been neutralised on its way in. The atoms at the slab's back are on weak springs, with friction and a mass of at least 16 daltons, so that they take up the shock as a deep solid would. Atoms over 6.1 Å to the side of the first contact have a weaker friction, which takes up what would have spread sideways, unless the projectile has touched them or they're off their sites. Spin-polarised states are tried as atoms come loose. They're also tried every 70 steps while a bond is broken. If a trial's state is lower, and the atom or group that gains the moment is loose, that gets the difference back as motion, having been pulled back by too high a state. Otherwise the difference is lost. Whatever comes clear of the slab is taken out of the cell, and its energy is corrected for the rest of its way by calculating it and the slab apart. The run ends 60 fs after the last atom had 1 eV or was on its way out, or at a limit of time or steps. It goes on for up to 510 fs after the hardest collision while a halogen, or a projectile heavier than He, is driven in and most of the energy is potential, since it may then rebound. If a bond has changed, an atom other than H is over 2 Å from its place, or the slab has gained or lost an atom, it's then relaxed with its back held, which is a sudden quench.", "surface": "The slab was cut from the bulk crystal, with 7 atomic layers and an H-capped back. The lowest 2 layers and their H are held. The p(2×2) buckling stands in for the real face's closely related c(4×2). The modified layer is the lowest of 15,369 structures that a search on learned potentials tried, of which r²SCAN+rVV10 in our DFT code relaxed and ranked the best. It needn't be the form that a plasma leaves. For this impact it was repeated sideways, to 2 times the area. The cell is Si₁₁₂F₃₂H₃₂, over 236 Å², and 10.9 Å thick. Here only 64 atoms count as its back, and the rest are free. Before the impact, as judged by distance, 32 of the cell's 32 F atoms are already bonded to the host (as 4 SiF, 8 SiF₂ and 4 SiF₃).", "known_errors": "This is one trajectory, and no yield or mean. The first collision changes smoothly with the aim and the energy, but what leaves and what damage stays can change wholly with a shift of a few tenths of an Å, as a real surface's vibrations would bring. The surface is undamaged, where one under a plasma is soon disordered. The electrons stay in their ground state, so an ion's neutralisation energy and any heating of the electrons are left out. Along the part of its path that lies no more than 1 Å outside the slab, Lindhard and Scharff's formula puts the projectile's loss to them at 0.4 eV (2% of its energy), which is only a rough guide for so slow an atom. The usual cells' sizes and frictions were tested with the learned potential NEP89 and a ZBL repulsion, on 780 impacts of Ar at 25 to 75 eV on 13 surfaces, against cells of about 800 to 1,500 atoms, which for the amorphous ones were wider but no deeper. The projectile's fate was the same in 97%, and the energy that it kept differed by a mean 0.4% of the impact's. Where either cell lost an atom off its top, both lost as many in about 70%. The counts of broken bonds differed by 28% of their mean. This sort of impact hasn't been checked against measurements.", "depths": "Depths count down from the host's top, which is the highest atom of its own elements in the slab at rest, outside any loose molecule, and are negative above that. Bonds are judged by distance.", "first_atoms_near_the_line_of_flight_in_r²SCAN": [{"atom": "F", "depth_Å": -0.78, "off_the_line_by_Å": 1.3, "bonded_to": "1 Si", "its_shortest_bond_Å": 1.6, "Bader_charge_e": -0.83}, {"atom": "F", "depth_Å": -0.59, "off_the_line_by_Å": 1.5, "bonded_to": "1 Si", "its_shortest_bond_Å": 1.59, "Bader_charge_e": -0.83}, {"atom": "Si", "depth_Å": 0.0, "off_the_line_by_Å": 0.1, "bonded_to": "2 Si and 2 F", "its_shortest_bond_Å": 1.59, "Bader_charge_e": 1.69}, {"atom": "Si", "depth_Å": 2.37, "off_the_line_by_Å": 0.18, "bonded_to": "4 Si", "its_shortest_bond_Å": 2.33}], "outcome_in_r²SCAN": "The He is reflected, and keeps 16.40 eV (65.6% of its energy). Nothing else leaves within 202 fs. No bond is left broken or new.", "the_trajectory_in_r²SCAN": {"fs": 202, "steps": 117, "the_projectile's_greatest_depth_Å": -0.76, "its_closest_approaches_Å": {"F": 1.38, "Si": 0.8}, "what_came_clear": [{"what": "He", "through": "the top", "clear_after_fs": 19, "kinetic_energy_far_away_eV": 16.4, "degrees_from_the_normal": 22, "turned_by_degrees": 158, "cost_of_the_rest_of_its_way_when_taken_out_eV": 0.0}], "greatest_kinetic_energy_of_one_of_the_slab's_atoms_eV": {"Si": {"in_the_trajectory": 6.99, "from_a_head-on_collision_of_two_free_atoms": 10.92}, "F": {"in_the_trajectory": 1.23, "from_a_head-on_collision_of_two_free_atoms": 14.37}}, "where_the_energy_is_at_the_end_eV": {"the_motion_of_all_that_left": 16.4, "the_motion_of_all_that_stayed": 4.1, "potential_energy": 4.25, "taken_up_by_friction": 0.54, "lost_by_the_total's_error": -0.29}, "some_steps": {"columns": ["fs", "the projectile's depth, Å", "its kinetic energy, eV", "its nearest atom, Å", "the slab's kinetic energy, eV", "the potential energy, eV"], "rows": [[0.4, -3.3, 25.0, "F 2.83", 0.0, 0.0], [2.2, -2.65, 24.91, "F 2.27", 0.0, 0.1], [4.1, -2.0, 24.08, "F 1.78", 0.0, 0.92], [6.0, -1.37, 20.52, "Si 1.38", 0.04, 4.42], [8.9, -0.76, 0.76, "Si 0.80", 2.7, 21.72], [9.3, -0.77, 1.75, "Si 0.83", 4.02, 19.31], [12.3, -1.38, 14.66, "Si 1.67", 7.39, 3.03], [14.7, -1.98, 16.17, "F 2.17", 6.05, 2.87], [17.0, -2.58, 16.38, "F 2.71", 4.42, 4.29], [19.3, -3.18, 16.4, "F 3.31", 3.3, 5.4], [60.4, null, null, null, 2.08, 6.73], [184.4, null, null, null, 4.68, 3.74]]}}, "tests": [{"test": "The whole impact again in PBEsol, on the slab relaxed in that at the same lattice", "outcome": "The He is reflected, and keeps 16.35 eV (65.4% of its energy). Nothing else leaves within 195 fs. No bond is left broken or new.", "the_projectile's_greatest_depth_Å": -0.77, "the_fastest_recoil_eV": 7.0}, {"test": "The whole impact again in RPBE, on the slab relaxed in that at the same lattice", "outcome": "The He is reflected, and keeps 16.41 eV (65.6% of its energy). Nothing else leaves within 218 fs. No bond is left broken or new.", "the_projectile's_greatest_depth_Å": -0.77, "the_fastest_recoil_eV": 6.93}], "starting_structure": {"about": "36 atoms at and beneath the first contact, relaxed in r²SCAN. All places are in Cartesian Å, with x and y from the aim, and z from the host's top. The line of flight crosses x = y = 0 at z = 0.00.", "cell": [[10.872, 10.872, 0.0], [-10.872, 10.872, 0.0], [0.0, 0.0, 24.9]], "r²SCAN_gap_on_these_k-points_eV": 1.62, "atoms": ["F -1.68 -3.01 0.98", "F 3.28 2.53 0.93", "F 1.29 -0.11 0.78", "F 1.56 -3.60 0.70", "F -0.86 1.23 0.59", "F -0.97 4.36 0.53", "F 4.32 -0.94 0.50", "F -3.47 1.03 0.39", "F 2.15 4.71 0.37", "Si -0.09 -0.03 0.00", "Si -1.03 -2.13 -0.19", "Si 2.54 3.30 -0.23", "F -4.46 -3.15 -0.53", "F 1.13 2.60 -0.54", "Si 1.05 -3.25 -0.78", "F -2.50 -4.98 -0.81", "Si -4.03 1.87 -0.85", "Si -1.37 4.74 -0.96", "F 2.97 0.66 -1.01", "Si 3.97 -0.62 -1.02", "Si 2.79 -2.31 -2.12", "Si -2.49 3.08 -2.14", "Si 0.28 -4.99 -2.16", "Si -5.19 0.40 -2.23", "Si 3.51 3.65 -2.31", "Si -1.87 -1.82 -2.35", "Si -0.17 -0.07 -2.37", "Si -3.75 -0.93 -3.48", "Si -1.14 1.74 -3.52", "Si 4.38 1.84 -3.56", "Si -1.04 -3.63 -3.59", "Si 1.58 -0.97 -3.61", "Si 0.27 3.14 -4.81", "Si 2.95 0.48 -4.86", "Si -2.50 0.44 -4.92", "Si 0.29 -2.33 -5.00"]}, "run_times": ["r²SCAN relaxation in VASP (176 atoms): 3,871 s on 32 vCPUs (AMD EPYC).", "single points of a free atom or molecule in VASP, in several spin states (r²SCAN) (1 atoms): 33 s on 16 vCPUs (AMD EPYC).", "a leg of a r²SCAN trajectory in VASP, 2 runs (177 atoms): 1,361 to 7,262 s each on 32 vCPUs (AMD EPYC).", "single points in VASP (r²SCAN, r²SCAN+rVV10, PBEsol, RPBE), 2 runs (176 to 177 atoms): 537 to 600 s each on 32 vCPUs (AMD EPYC).", "single points of a free atom or molecule in VASP, in several spin states (r²SCAN, r²SCAN+rVV10, PBEsol, RPBE) (1 atoms): 79 s on 16 vCPUs (AMD EPYC).", "r²SCAN single point in VASP, with Bader's charges by critic2 (176 atoms): 1,008 s on 32 vCPUs (AMD EPYC).", "PBEsol relaxation in VASP (176 atoms): 1,102 s on 32 vCPUs (AMD EPYC).", "single points of a free atom or molecule in VASP, in several spin states (PBEsol) (1 atoms): 15 s on 16 vCPUs (AMD EPYC).", "a leg of a PBEsol trajectory in VASP (177 atoms): 6,253 s on 32 vCPUs (AMD EPYC).", "RPBE relaxation in VASP (176 atoms): 1,746 s on 32 vCPUs (AMD EPYC).", "single points of a free atom or molecule in VASP, in several spin states (RPBE) (1 atoms): 16 s on 16 vCPUs (AMD EPYC).", "a leg of a RPBE trajectory in VASP (177 atoms): 5,424 s on 32 vCPUs (Intel Xeon)."]}